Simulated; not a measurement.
{"formula": "Cs3Sc3NpS8", "space_group": "R-3m", "property": "effective masses", "method": {"name": "r²SCAN+rVV10 without spin–orbit coupling or phonons, as the bare bands' conductivity masses, averaged over each edge's carriers at 300 K", "program": "The DFT code and BoltzTraP2 26.3.1"}, "notes": ["A carrier's mass is the harmonic mean over directions.", "The distance to the next band is the least at one k-point, among the states within 0.1 eV of the edge.", "The masses are averaged over magnetic domains.", "The moments are held in their order, which a real crystal may have lost at 300 K. Another order, even of nearly the same energy, can halve or double a heavy mass.", "Values are capped at 50 mₑ. A heavier mass is only rough, and the interpolation's noise can make it far too light.", "In reality an actinide's 5f bands are much changed by spin–orbit coupling and by correlation, which are left out, so the figures for any edge that is made of them are only a rough guide.", "The remaining notes are on the crystal's structure and ground state.", "A partly filled 5f shell has several states in r²SCAN, and a calculation can end in one that is up to 0.1 eV per atom above the lowest, with another gap and another ranking of the magnetic orders.", "The ground state's moments on neptunium are the spins alone, without the orbital moments that spin–orbit coupling brings. The real moments on neptunium, and their order, may be quite different, or they may vanish.", "r²SCAN puts the filled 5f levels of neptunium too high and the empty ones too low, so the real gap may be much wider than r²SCAN's.", "r²SCAN+rVV10 can choose the wrong magnetic order, or give one to a crystal that really has none."], "caution": "Some of these results are doubtful; see the notes after them.", "values": {"electron_mass_mₑ": 3.6, "electron_masses_by_direction_mₑ": {"in the ab plane": 2.4, "along c": "over 50"}, "electron_density_of_states_mass_mₑ": 7.0, "effective_density_of_conduction_states_at_300_K_per_cm3": 4.6e+20, "distance_to_the_next_conduction_band_of_its_spin_eV": 0.05, "hole_mass_mₑ": 9.5, "hole_masses_by_direction_mₑ": {"in the ab plane": 8.3, "along c": 14}, "hole_density_of_states_mass_mₑ": 8.1, "effective_density_of_valence_states_at_300_K_per_cm3": 5.7e+20, "distance_to_the_next_valence_band_of_its_spin_eV": 0.21}, "structure": {"cell": {"a": 7.679, "c": 24.265}, "sites": [["Cs", "9d", 0.5, 0, 0.5], ["Sc", "9e", 0.5, 0, 0], ["Np", "3a", 0, 0, 0], ["S", "6c", 0, 0, 0.2762], ["S", "18h", 0.162, 0.838, 0.6075]], "relaxed_in": "r²SCAN+rVV10", "starting_structure": "a calculated one from the Alexandria database"}, "ground_state": {"method": "r²SCAN+rVV10", "program": "dft", "energy_above_hull_meV_per_atom": 5, "magnetic_order": "antiferromagnetic"}, "notes_on_the_results": {"notes": ["Electrons: 2.42 mₑ in the ab plane and over 2200 along c, with a harmonic mean of 3.62. Their density-of-states mass, with all bands and valleys, is 7.00 mₑ. At the edge's own wavevector, the next band of its spin lies 0.12 eV higher. Among the states within 0.1 eV of the edge, that vertical distance falls to about 0.05 eV.", "HSE06 puts a band edge in another valley, so the masses may differ from these.", "The gap of these bands, 1.04 eV, is well under HSE06's, 2.81, so their edges may be other states than the real ones, or have other shapes.", "The magnetic cell is twice as large as the crystal's primitive cell. That folds the bands, so the next band can be the same one, brought from another wavevector."], "on_the_method": {"known_error": "We have no test on magnets or on bands as narrow as its electrons' and holes', whose masses depend strongly on the functional, and whose real carriers often hop as small polarons."}}, "run_times": {"this_property": ["r²SCAN+rVV10 single point with band energies, 5 runs (30 atoms, 64 k-points, spin-polarised): from 2.9 min (bands at 1 k-point) to 9.6 min (bands at 167 k-points) on 16 vCPUs (Intel Xeon), summing to 34 min.", "BoltzTraP2, band interpolation and Boltzmann transport (30 atoms, 14 bands, 162 irreducible k-points): 3 s on 4 vCPUs (Intel Xeon).", "Together these used 9.1 vCPU-hours."]}}